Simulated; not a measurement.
{"title": "The resistivity that Al3Lu's own point defects add", "method": "Plane-wave PAW DFT, at 570 eV with a Fermi–Dirac smearing of 0.1 eV. In a small cell of 64 sites, r²SCAN relaxed each defect from one or more shaken starts with no symmetry, and the lowest end was searched for lower electronic and magnetic states in each functional but LAK, which is run without spin, and only where r²SCAN finds no moment. A moment that gains under 0.01 eV is dropped. That form, and up to two within 0.2 eV of it, were then relaxed with their symmetry held in a large cell of 216 sites at the crystal's own lattice, which chose between them. The resistivity is that of a lone defect in the infinite metal, to all orders in the large cell's self-consistent potential (on 4×4×4 k-points), and is averaged over its equivalent sites and orientations. One at.% is one defect for each 100 of the crystal's atoms. For each self-interstitial (Al and Lu), one further start was the lowest form of our separate search, in which a learned potential proposed forms and DFT relaxed them. Its end was ranked in the large cell too, and is taken if it's lower by about 0.02 eV or more. PBEsol, RPBE and LAK take the same structure, scaled to their own volume of the crystal. It's the cold, dilute limit, with no phonons, clusters or Kondo effect, and with no spin–orbit coupling unless that is named.", "our tests": "In our r²SCAN tests on about ten symmetric defects in six good metals, a denser mesh or a smearing of 0.04 eV changed the resistivity by at most 2%, and a cell of half the size by at most 4% (or 5% for one very weak scatterer). On 28 impurities' places, about twice as many fresh starts of the same kinds found nothing lower by more than about 0.01 eV, but other kinds of start often did. The functionals' spread is no bound on the error.", "lab check": "This method passed its lab check on elemental metals. The main method differed from the measured residual resistivities of 67 solutes and vacancies, in 12 elemental metals, by 30% on average, where our limit for passing is 35%. The 6 vacancies were off by a factor of 1.6 on average (5 too high), and the 12 solutes in cobalt by a factor of 1.6 on average (11 too low). The worst was a magnetic solute, too low by a factor of 4.9 in r²SCAN, but within a quarter in three other functionals. The main method differed from 6 less certain values, among them Ru's only two, by a factor of 2.3 on average. We found no measurement for Rh, Ir or a compound.", "host": {"formula": "Al3Lu", "structure": "L12", "space group": "Pm-3m (221)", "a, b and c in r²SCAN, Å": [4.161, 4.161, 4.161]}, "defects": [{"defect": "Lu as an extra atom that has pushed Al off its site", "the added resistivity in the dilute limit, in µΩ·cm per at.%, as a mean over directions": {"r²SCAN": 28.8, "PBEsol": 28.5, "RPBE": 27.7, "LAK": 28.6}, "the methods' range, as % of their mean": 4, "that resistivity from the small cell, in r²SCAN": {"relaxed": 28.5}, "the relaxed defect, in r²SCAN": {"nearest atoms' distances from it, Å (and those of their sites in the perfect crystal)": ["1 Al at 2.94 (0.14)", "4 Al at 3.01 (2.85)", "4 Al at 3.05 (3.04)", "4 Lu at 3.07 (2.95)"], "largest move of a host atom, Å": 3.08, "swelling of the crystal at a fixed number of sites, Å³, from the stress": 41.0}, "search": {"starts": 5, "of which ended in this form": 1, "next lowest ends, in r²SCAN": [{"eV higher, in the large cell": 0.06, "nearest atoms": {"Al": 6}, "shortest distance, Å": 2.72}]}, "doubts": ["Some of these results are doubtful; see the notes after them."], "notes_on_the_results": {"doubts": ["A host atom has moved 3.08 Å from its site, so the method is less reliable for it."]}}, {"defect": "Al between the sites", "the added resistivity in the dilute limit, in µΩ·cm per at.%, as a mean over directions": {"r²SCAN": 13.0, "PBEsol": 12.7, "RPBE": 13.8, "LAK": 14.0}, "the methods' range, as % of their mean": 10, "that resistivity from the small cell, in r²SCAN": {"relaxed": 12.2}, "the relaxed defect, in r²SCAN": {"nearest atoms' distances from it, Å (and those of their sites in the perfect crystal)": ["6 Al at 2.60 (2.08)"], "largest move of a host atom, Å": 0.52, "swelling of the crystal at a fixed number of sites, Å³, from the stress": 24.8}, "search": {"starts": 9, "of which ended in this form": 7, "next lowest ends, in r²SCAN": [{"eV higher, in the large cell": 0.0, "nearest atoms": {"Al": 5, "Lu": 4}, "shortest distance, Å": 2.6}, {"eV higher, in the small cell": 4.18, "nearest atoms": {"Al": 4, "Lu": 2}, "shortest distance, Å": 2.24}]}, "doubts": ["Some of these results are doubtful; see the notes after them."], "notes_on_the_results": {"doubts": ["Another form lies within 0.04 eV, and may be the real one."]}}, {"defect": "a vacancy on the Lu site", "the added resistivity in the dilute limit, in µΩ·cm per at.%, as a mean over directions": {"r²SCAN": 12.5, "PBEsol": 12.3, "RPBE": 11.9, "LAK": 11.9}, "the methods' range, as % of their mean": 5, "that resistivity from the small cell, in r²SCAN": {"relaxed": 12.7, "with the host's atoms left on their sites": 13.9}, "the relaxed defect, in r²SCAN": {"nearest atoms' distances from the empty site, Å (and those of their sites in the perfect crystal)": ["12 Al at 2.85 (2.94)"], "largest move of a host atom, Å": 0.1, "swelling of the crystal at a fixed number of sites, Å³, from the stress": -8.8}, "search": {"starts": 1}}, {"defect": "a vacancy on the Al site", "the added resistivity in the dilute limit, in µΩ·cm per at.%, as a mean over directions": {"r²SCAN": 11.1, "PBEsol": 11.0, "RPBE": 11.4, "LAK": 10.8}, "the methods' range, as % of their mean": 5, "that resistivity from the small cell, in r²SCAN": {"relaxed": 11.1, "with the host's atoms left on their sites": 11.7}, "the relaxed defect, in r²SCAN": {"nearest atoms' distances from the empty site, Å (and those of their sites in the perfect crystal)": ["8 Al at 2.93 (2.94)", "4 Lu at 2.93 (2.94)"], "largest move of a host atom, Å": 0.04, "swelling of the crystal at a fixed number of sites, Å³, from the stress": 0.4}, "search": {"starts": 1}}, {"defect": "Lu on the Al site", "the added resistivity in the dilute limit, in µΩ·cm per at.%, as a mean over directions": {"r²SCAN": 17.1, "PBEsol": 18.6, "RPBE": 16.8, "LAK": 15.8}, "the methods' range, as % of their mean": 16, "that resistivity from the small cell, in r²SCAN": {"relaxed": 17.1, "with the host's atoms left on their sites": 20.2}, "the relaxed defect, in r²SCAN": {"nearest atoms' distances from it, Å (and those of their sites in the perfect crystal)": ["8 Al at 2.99 (2.94)", "4 Lu at 3.05 (2.94)"], "largest move of a host atom, Å": 0.11, "swelling of the crystal at a fixed number of sites, Å³, from the stress": 17.6, "Bader charge, e": 1.04, "host atoms' median Bader charges, e": {"Lu": 1.15, "Al": -0.38}}, "search": {"starts": 1}}, {"defect": "Al on the Lu site", "the added resistivity in the dilute limit, in µΩ·cm per at.%, as a mean over directions": {"r²SCAN": 10.7, "PBEsol": 10.7, "RPBE": 11.0, "LAK": 10.4}, "the methods' range, as % of their mean": 6, "that resistivity from the small cell, in r²SCAN": {"relaxed": 10.7, "with the host's atoms left on their sites": 10.5}, "the relaxed defect, in r²SCAN": {"nearest atoms' distances from it, Å (and those of their sites in the perfect crystal)": ["12 Al at 2.87 (2.94)"], "largest move of a host atom, Å": 0.07, "swelling of the crystal at a fixed number of sites, Å³, from the stress": -3.4, "Bader charge, e": 0.2, "host atoms' median Bader charges, e": {"Lu": 1.15, "Al": -0.39}}, "search": {"starts": 1}}], "off its composition": {"about": "The host's chemical potentials are those of dilute vacancies and antisites (and of any self-interstitials that were calculated) at a low temperature. An excess is held by the commonest of them, as long as that has under 2% of its sites at 400 °C. Near that limit, or near a switch, several defects share it. In our tests the given value was then up to 45% off at that limit, and up to severalfold or more at a switch. No second phase is allowed for, so a real compound may not get that far off its composition.", "energies of formation at the exact composition, eV": {"Lu as an extra atom that has pushed Al off its site": {"r²SCAN": 3.99, "PBEsol": 3.9, "RPBE": 3.32}, "Al between the sites": {"r²SCAN": 2.1, "PBEsol": 2.22, "RPBE": 1.72}, "a vacancy on the Lu site": {"r²SCAN": 1.29, "PBEsol": 1.35, "RPBE": 1.1}, "a vacancy on the Al site": {"r²SCAN": 1.29, "PBEsol": 1.35, "RPBE": 1.1}, "Lu on the Al site": {"r²SCAN": 2.3, "PBEsol": 2.12, "RPBE": 1.96}, "Al on the Lu site": {"r²SCAN": 1.73, "PBEsol": 1.59, "RPBE": 1.36}}, "the switch for Al": "As the excess grows another defect takes it over, unless a second phase forms first. In equilibrium at 400 °C, with no vibrations, the fraction of their sites that each has at that switch is about 2e-05 in PBEsol and 6e-03 in RPBE. In r²SCAN there's none while they're dilute.", "an excess of Al, below the switch": {"is held by": {"r²SCAN": "a vacancy on the Lu site", "PBEsol": "a vacancy on the Lu site", "RPBE": "a vacancy on the Lu site"}, "added resistivity in the dilute limit, µΩ·cm for each at.% more Al": {"r²SCAN": 16.7, "PBEsol": 16.4, "RPBE": 15.9}}, "an excess of Al, above the switch": {"is held by": {"r²SCAN": "a vacancy on the Lu site", "PBEsol": "Al on the Lu site", "RPBE": "Al on the Lu site"}, "added resistivity in the dilute limit, µΩ·cm for each at.% more Al": {"r²SCAN": 16.7, "PBEsol": 10.7, "RPBE": 11.0}}, "the switch for Lu": "As the excess grows another defect takes it over, unless a second phase forms first. In equilibrium at 400 °C, with no vibrations, the fraction of their sites that each has at that switch is about 7e-08 in r²SCAN, 6e-09 in PBEsol and 8e-07 in RPBE.", "an excess of Lu, below the switch": {"is held by": {"r²SCAN": "a vacancy on the Al site", "PBEsol": "a vacancy on the Al site", "RPBE": "a vacancy on the Al site"}, "added resistivity in the dilute limit, µΩ·cm for each at.% more Lu": {"r²SCAN": 44.4, "PBEsol": 44.0, "RPBE": 45.6}}, "an excess of Lu, above the switch": {"is held by": {"r²SCAN": "Lu on the Al site", "PBEsol": "Lu on the Al site", "RPBE": "Lu on the Al site"}, "added resistivity in the dilute limit, µΩ·cm for each at.% more Lu": {"r²SCAN": 17.1, "PBEsol": 18.6, "RPBE": 16.8}}}, "series": ["The resistivity of compounds for wiring that are off their composition", "The resistivity of self-interstitials in conductors for wiring", "The resistivity of vacancies in conductors for wiring", "The resistivity of antisites in conductors for wiring"], "structures, in r²SCAN": {"crystal": {"primitive vectors, Å": [[4.1607, 0.0, 0.0], [0.0, 4.1607, 0.0], [0.0, 0.0, 4.1607]], "atoms, Å": ["Lu 0 0 0", "Al 0 2.0803 2.0803", "Al 2.0803 2.0803 0", "Al 2.0803 0 2.0803"], "supercell, in primitive vectors": [[3, 0, 3], [0, 3, 3], [-3, -3, 0]]}, "Lu as an extra atom that has pushed Al off its site": {"place in the crystal, Å": [2.08, 2.08, -0.14], "nearest atoms, from there": ["Lu 0 0 0", "Al 0 0 -2.944", "Al 2.378 0 -1.847", "Al 0 2.378 -1.847", "Al -2.378 0 -1.847", "Al 0 -2.378 -1.847", "Al 2.085 0 2.226", "Al 0 2.085 2.226", "Al -2.085 0 2.226", "Al 0 -2.085 2.226", "Lu 2.17 2.17 0.17", "Lu 2.17 -2.17 0.17", "Lu -2.17 2.17 0.17", "Lu -2.17 -2.17 0.17", "Al 4.192 0 0.209", "Al 0 4.192 0.209", "Al 0 -4.192 0.209", "Al -4.192 0 0.209", "Al 0 0 4.299", "Lu 2 -2 -4.041", "Lu -2 2 -4.041", "Lu -2 -2 -4.041", "Lu 2 2 -4.041"]}, "Al between the sites": {"place in the crystal, Å": [-2.08, -2.08, 2.08], "nearest atoms, from there": ["Al 0 0 0", "Al -2.6 0 0", "Al 0 0 -2.6", "Al 0 -2.6 0", "Al 0 0 2.6", "Al 2.6 0 0", "Al 0 2.6 0", "Lu -2.042 -2.042 -2.042", "Lu -2.042 -2.042 2.042", "Lu -2.042 2.042 2.042", "Lu 2.042 -2.042 2.042", "Lu 2.042 2.042 -2.042", "Lu 2.042 2.042 2.042", "Lu 2.042 -2.042 -2.042", "Lu -2.042 2.042 -2.042"]}, "a vacancy on the Lu site": {"place in the crystal, Å": [0.0, 0.0, 0.0], "nearest atoms, from there": ["Al -2.012 -2.012 0", "Al 0 2.012 2.012", "Al 2.012 2.012 0", "Al 2.012 0 2.012", "Al 0 2.012 -2.012", "Al 2.012 0 -2.012", "Al 0 -2.012 -2.012", "Al 0 -2.012 2.012", "Al 2.012 -2.012 0", "Al -2.012 0 -2.012", "Al -2.012 2.012 0", "Al -2.012 0 2.012", "Lu 4.167 0 0", "Lu 0 4.167 0", "Lu 0 0 4.167", "Lu 0 0 -4.167", "Lu 0 -4.167 0", "Lu -4.167 0 0"]}, "a vacancy on the Al site": {"place in the crystal, Å": [0.0, 2.08, 2.08], "nearest atoms, from there": ["Al -2.084 0 2.06", "Al 2.084 2.06 0", "Al 2.084 0 -2.06", "Al 2.084 -2.06 0", "Al 2.084 0 2.06", "Al -2.084 0 -2.06", "Al -2.084 -2.06 0", "Al -2.084 2.06 0", "Lu 0 2.073 -2.073", "Lu 0 -2.073 -2.073", "Lu 0 -2.073 2.073", "Lu 0 2.073 2.073", "Al 0 4.129 0", "Al 0 0 4.129", "Al 0 0 -4.129", "Al 0 -4.129 0", "Al 4.204 0 0", "Al -4.204 0 0"]}, "Lu on the Al site": {"place in the crystal, Å": [0.0, 2.08, 2.08], "nearest atoms, from there": ["Lu 0 0 0", "Al -2.084 0 2.145", "Al 2.084 2.145 0", "Al 2.084 0 -2.145", "Al 2.084 -2.145 0", "Al 2.084 0 2.145", "Al -2.084 0 -2.145", "Al -2.084 -2.145 0", "Al -2.084 2.145 0", "Lu 0 2.156 -2.156", "Lu 0 -2.156 -2.156", "Lu 0 -2.156 2.156", "Lu 0 2.156 2.156", "Al 4.127 0 0", "Al -4.127 0 0", "Al 0 4.165 0", "Al 0 0 4.165", "Al 0 0 -4.165", "Al 0 -4.165 0", "Lu 4.168 2.085 -2.085", "Lu 4.168 2.085 2.085", "Lu 4.168 -2.085 -2.085", "Lu -4.168 -2.085 2.085", "Lu 4.168 -2.085 2.085", "Lu -4.168 -2.085 -2.085", "Lu -4.168 2.085 -2.085", "Lu -4.168 2.085 2.085"]}, "Al on the Lu site": {"place in the crystal, Å": [0.0, 0.0, 0.0], "nearest atoms, from there": ["Al 0 0 0", "Al -2.029 -2.029 0", "Al 0 2.029 2.029", "Al 2.029 2.029 0", "Al 2.029 0 2.029", "Al 0 2.029 -2.029", "Al 2.029 0 -2.029", "Al 0 -2.029 -2.029", "Al 0 -2.029 2.029", "Al 2.029 -2.029 0", "Al -2.029 0 -2.029", "Al -2.029 2.029 0", "Al -2.029 0 2.029", "Lu 4.184 0 0", "Lu 0 4.184 0", "Lu 0 0 4.184", "Lu 0 0 -4.184", "Lu 0 -4.184 0", "Lu -4.184 0 0"]}}, "run_times": ["r²SCAN relaxation of the perfect crystal (4 atoms): 10 s on 8 vCPUs (AMD EPYC).", "r²SCAN relaxations from several starts, without symmetry, in the DFT code, 8 runs (63 to 65 atoms): 261 to 1,809 s each on 16 vCPUs (AMD EPYC, Intel Xeon).", "r²SCAN relaxation, 8 runs (215 to 217 atoms): 100 to 284 s each on 16 vCPUs (AMD EPYC).", "r²SCAN search for lower electronic states in the DFT code, 6 runs (63 to 65 atoms): 99 to 155 s each on 16 vCPUs (AMD EPYC).", "PBEsol stresses of the perfect crystal, for its volume, in the DFT code (4 atoms): 12 s on 8 vCPUs (AMD EPYC).", "PBEsol search for lower electronic states in the DFT code, 6 runs (63 to 65 atoms): 58 to 80 s each on 16 vCPUs (AMD EPYC).", "RPBE stresses of the perfect crystal, for its volume, in the DFT code (4 atoms): 13 s on 8 vCPUs (AMD EPYC).", "RPBE search for lower electronic states in the DFT code, 6 runs (63 to 65 atoms): 60 to 109 s each on 16 vCPUs (AMD EPYC, Intel Xeon).", "r²SCAN residual resistivity in the DFT code, in which at least one calculation stopped for want of memory: 1,762 s on 16 vCPUs (Intel Xeon).", "r²SCAN residual resistivity in the DFT code (217 atoms): 32 s on one H100.", "PBEsol residual resistivity in the DFT code, 6 runs (215 to 217 atoms): 248 to 849 s each on 16 vCPUs (AMD EPYC, Intel Xeon).", "RPBE residual resistivity in the DFT code, in which at least one calculation stopped for want of memory, 2 runs: 321 to 435 s each on 16 vCPUs (AMD EPYC).", "RPBE residual resistivity in the DFT code (217 atoms): 33 s on one H100.", "LAK stresses of the perfect crystal, for its volume, in the DFT code (4 atoms): 23 s on 8 vCPUs (Intel Xeon).", "LAK residual resistivity in the DFT code, in which at least one calculation stopped for want of memory: 394 s on 16 vCPUs (Intel Xeon).", "LAK residual resistivity in the DFT code (217 atoms): 36 s on one H100.", "r²SCAN residual resistivity in the DFT code, 15 runs (63 to 217 atoms): 40 to 775 s each on 16 vCPUs (AMD EPYC).", "r²SCAN single point on the perfect supercell in the DFT code, 2 runs (64 to 216 atoms): 11 to 56 s each on 16 vCPUs (AMD EPYC).", "PBEsol single point on the perfect supercell in the DFT code (216 atoms): 55 s on 16 vCPUs (AMD EPYC).", "RPBE single point on the perfect supercell in the DFT code (216 atoms): 45 s on 16 vCPUs (AMD EPYC).", "r²SCAN stresses of the perfect crystal, for its volume, in the DFT code (4 atoms): 24 s on 8 vCPUs (Intel Xeon).", "RPBE residual resistivity in the DFT code, 4 runs (215 to 217 atoms): 175 to 502 s each on 16 vCPUs (AMD EPYC).", "LAK residual resistivity in the DFT code, 5 runs (215 to 217 atoms): 290 to 670 s each on 16 vCPUs (AMD EPYC, Intel Xeon).", "RPBE residual resistivity in the DFT code (215 atoms): 23 s on one H200."]}